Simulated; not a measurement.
{"subject": "Segregation of Ir to the coincidence interface of Cu(111) with bcc Ta(110)", "series": ["Guests at the coincidence interface of Cu(111) with bcc Ta(110), in which the guest changes", "Ir at the interfaces of Cu (fcc), in which the other material or the faces that meet changes"], "method": "Plane-wave PAW r²SCAN, at a cutoff of 570 eV, with no spin–orbit coupling, zero-point energy or entropy. The periodic cell has 138 sites and one guest for every 0.78 nm² of the interface, 8.8 Å from its images. Its size is fixed, and its second interface, whose atoms are held, is 14.7 Å away across the Cu. The learned potential PET-MAD proposed forms at the interface from 43 starts. r²SCAN relaxed 7 of those forms, mostly the likeliest to be lowest. The perfect crystal, in a cell of 108 sites, was searched likewise. The starts had the guest both on sites and in holes, and an atom that it replaces goes to the perfect crystal. A guest beside a vacancy wasn't tried, and a large one may lie lower there. Nor was it tried on the sites of the Ta or inside that, where it may lie lower. Relaxations ran to 0.015 eV/Å, looser than the program's default, on 5 k-points with a Gaussian smearing of 0.25 eV. Each energy is a single point on 31 k-points, at a smearing of 0.15 eV, with a search for lower electronic states, extrapolated to no smearing. In those the program solves a few k-points and interpolates to the rest, which isn't its default, and the search's trials take a coarser mesh. The other cells' meshes are about as dense. The other methods are such single points on r²SCAN's lowest structures, scaled to their own volume of Cu: PBEsol (360 eV, lengths × 0.9964) and RPBE (360 eV, lengths × 1.0269). Neighbours are an element's atoms up to 1.25 times as far as its nearest. A segregation energy is a form's energy less that of the guest's lowest form in the perfect crystal, so a negative one means that the interface binds it. Whether the guest would dissolve or precipitate isn't tested.", "known_errors": "In our tests on 6 cases at interfaces, twice the area moved the lowest segregation energy by 0.04 eV on average (8% of the mean size, and at most 0.11 eV), and the change in the work of separation by 0.07 eV on average (8% of the mean size, and at most 0.18 eV). Harder searches on other potentials found a form over 0.05 eV lower, in the bulk or at the interface, in none of 20 random cases, and on the faces in 4 of 20. None of those tests had a compound wire or SiO2. ", "lab_check": "Too few measurements could be compared to pass or fail our segregation energies at interfaces. Against the only one, a loosely measured enthalpy at Al's interface with Al₂O₃, r²SCAN bound the guest too weakly, by 57% of the measured size.", "clean_interface": {"method": "r²SCAN", "surface_cells_of_wire_and_partner": [14, 10], "angle_between_their_shortest_lattice_vectors_deg": 10.2, "wire_strain_percent": 0, "partner_principal_strains_percent": [3.1, -2.7], "wire_thickness_A": 14.7, "partner_thickness_A": 9.2, "wire_atoms_in_a_full_layer": 14, "wire_atoms_added_at_the_interface": 0, "wires_outer_layers": [{"atoms": 14, "spacing_from_the_partners_first_layer_A": 2.31}], "pairs_across_the_interface": {"Cu-Ta": {"shortest_A": 2.53, "within_3.62_A": {"pairs_per_nm2": 58.1, "mean_A": 2.99}}}, "work_of_separation_J_m2": 3.49, "work_of_parting_one_layer_within_the_wire_J_m2": 3.08, "found_by": "learned potentials' searches over translations and the number of the wire's atoms, with the lowest forms relaxed in r²SCAN. The orientation and termination were chosen, and the interface was kept sharp."}, "in_the_perfect_crystal": [{"form": "in place of Cu", "r²SCAN": {"site_without_the_guest": {"neighbours": "12 Cu at a mean 2.53 Å", "Voronoi_volume_A3": 11.4}, "guest_to_neighbours_A": {"Cu": [2.56, 2.56, 2.56, 2.56, 2.56, 2.56, 2.56, 2.56, 2.56, 2.56, 2.56, 2.56]}, "guest_Voronoi_volume_A3": 11.9, "largest_move_of_the_host_A": 0.03, "guest_Bader_charge_e": -0.68}}], "at_the_interface": [{"form": "in place of Cu, 1.0 Å from the plane (the roomiest site)", "such_places_per_nm2": 1.29, "r²SCAN": {"site_without_the_guest": {"neighbours": "9 Cu at a mean 2.60 Å and 4 Ta at a mean 2.98 Å", "Voronoi_volume_A3": 13.2}, "guest_to_neighbours_A": {"Ta": [2.55, 2.73, 2.97, 3.1], "Cu": [2.55, 2.56, 2.6, 2.65, 2.67, 2.68, 2.78, 2.82, 2.82]}, "guest_Voronoi_volume_A3": 13.6, "largest_move_of_the_host_A": 0.22, "guest_Bader_charge_e": -1.13, "segregation_energy_eV": -1.18}}, {"form": "in place of Cu, 1.0 Å from the plane", "such_places_per_nm2": 1.29, "r²SCAN": {"site_without_the_guest": {"neighbours": "9 Cu at a mean 2.60 Å and 4 Ta at a mean 2.97 Å", "Voronoi_volume_A3": 13.2}, "guest_to_neighbours_A": {"Ta": [2.53, 2.76, 2.99, 3.09], "Cu": [2.54, 2.57, 2.6, 2.65, 2.66, 2.67, 2.78, 2.82, 2.85]}, "guest_Voronoi_volume_A3": 13.7, "largest_move_of_the_host_A": 0.12, "guest_Bader_charge_e": -1.12, "segregation_energy_eV": -1.15}}, {"form": "in place of Cu, 1.0 Å from the plane", "such_places_per_nm2": 1.29, "r²SCAN": {"site_without_the_guest": {"neighbours": "9 Cu at a mean 2.58 Å and 3 Ta at a mean 2.84 Å", "Voronoi_volume_A3": 13.0}, "guest_to_neighbours_A": {"Cu": [2.54, 2.56, 2.6, 2.61, 2.7, 2.71, 2.77, 2.78, 2.84], "Ta": [2.57, 2.75, 2.76]}, "guest_Voronoi_volume_A3": 13.5, "largest_move_of_the_host_A": 0.2, "guest_Bader_charge_e": -1.13, "segregation_energy_eV": -1.14}}, {"form": "in place of Cu, 1.0 Å from the plane", "such_places_per_nm2": 1.29, "r²SCAN": {"site_without_the_guest": {"neighbours": "9 Cu at a mean 2.58 Å and 3 Ta at a mean 2.84 Å", "Voronoi_volume_A3": 12.9}, "guest_to_neighbours_A": {"Cu": [2.54, 2.57, 2.59, 2.59, 2.68, 2.74, 2.77, 2.82, 2.82], "Ta": [2.56, 2.77, 2.79]}, "guest_Voronoi_volume_A3": 13.6, "largest_move_of_the_host_A": 0.17, "guest_Bader_charge_e": -1.12, "segregation_energy_eV": -1.12}}, {"form": "in place of Cu, 1.1 Å from the plane", "such_places_per_nm2": 1.29, "r²SCAN": {"site_without_the_guest": {"neighbours": "9 Cu at a mean 2.56 Å and 3 Ta at a mean 2.91 Å", "Voronoi_volume_A3": 13.0}, "guest_off_that_site_A": 0.34, "guest_to_neighbours_A": {"Ta": [2.54, 2.76, 2.89], "Cu": [2.55, 2.57, 2.58, 2.62, 2.66, 2.69, 2.73, 2.8, 2.85]}, "guest_Voronoi_volume_A3": 13.6, "largest_move_of_the_host_A": 0.34, "guest_Bader_charge_e": -1.11, "segregation_energy_eV": -1.09}}, {"form": "in place of Cu, 1.1 Å from the plane", "such_places_per_nm2": 1.29, "r²SCAN": {"site_without_the_guest": {"neighbours": "9 Cu at a mean 2.55 Å and 3 Ta at a mean 2.89 Å", "Voronoi_volume_A3": 12.6}, "guest_to_neighbours_A": {"Cu": [2.51, 2.55, 2.56, 2.58, 2.7, 2.73, 2.73, 2.76, 2.78], "Ta": [2.61, 2.61, 2.91]}, "guest_Voronoi_volume_A3": 13.4, "largest_move_of_the_host_A": 0.25, "guest_Bader_charge_e": -1.09, "segregation_energy_eV": -0.99}}, {"form": "in place of Cu, 3.4 Å from the plane (the tightest site)", "such_places_per_nm2": 1.29, "r²SCAN": {"site_without_the_guest": {"neighbours": "12 Cu at a mean 2.52 Å", "Voronoi_volume_A3": 11.2}, "guest_to_neighbours_A": {"Cu": [2.52, 2.53, 2.53, 2.54, 2.54, 2.55, 2.55, 2.56, 2.56, 2.57, 2.59, 2.61]}, "guest_Voronoi_volume_A3": 11.8, "largest_move_of_the_host_A": 0.24, "guest_Bader_charge_e": -0.69, "segregation_energy_eV": 0.11}}], "lowest_form": {"segregation_energy_eV": {"r²SCAN": -1.18, "PBEsol": -1.13, "RPBE": -1.12}, "agreement": "The methods agree on the sign. In r²SCAN, PBEsol and RPBE the interface binds the guest. They span 0.06 eV, or 5% of the largest."}, "cohesion": {"method": "The cell is parted between its two materials by 13 Å of vacuum, with a dipole correction, and relaxed. The change in the work of separation is the guest's energy on the faces less that in its lowest form at the interface (Rice and Wang's measure), so a positive one strengthens it and a negative one embrittles it. This is ideal brittle parting, with no plasticity, and it matters only as far as the guest gathers there. r²SCAN relaxed 4 of the potential's forms on the faces. The two materials stay joined at the cell's second interface.", "lab_check": "This sort missed its lab check, of the sign of a guest's effect on adhesion. With the guest in the lowest form that counted on either face, r²SCAN (in some cases r²SCAN+rVV10) had the right sign in 12 of 13 cases where it lowers a measured adhesion, and in 6 of 11 where it raises one (3 of 11 before we found values on oxides' faces unsound, and stopped counting them). With the guest kept on the wire's face those were 9 of 13 and 9 of 11. Most of the measurements are loose, and a bare face can be far more reactive than a real one.", "doubts": ["Some of these results are doubtful; see the notes after them."], "with_the_guest_on_the_face_of_the_wire": {"form": "in place of Cu, in the outermost plane of the face of Cu", "r²SCAN": {"site_without_the_guest": {"neighbours": "9 Cu at a mean 2.52 Å"}, "guest_to_neighbours_A": {"Cu": [2.52, 2.52, 2.53, 2.54, 2.54, 2.54, 2.54, 2.54, 2.54]}, "largest_move_of_the_host_A": 0.06, "guest_Bader_charge_e": -0.64, "change_in_work_function_eV": 0.08, "segregation_energy_eV": 0.16}, "change_in_work_of_separation_eV_per_guest": {"r²SCAN": 1.33, "PBEsol": 1.33, "RPBE": 1.32}, "at_this_coverage": {"r²SCAN": {"J_m2": 0.27, "percent_of_the_clean_work": 7.9}}, "agreement": "The methods agree on the sign. In r²SCAN, PBEsol and RPBE it raises the work of this parting, which isn't the easiest. They span 0.01 eV, or 1% of the largest."}, "with_the_guest_on_the_face_of_the_other_material": {"form": "added, 1.7 Å beyond the outermost plane of the face of Ta", "r²SCAN": {"guest_to_neighbours_A": {"Ta": [2.48, 2.48, 2.75, 2.75]}, "largest_move_of_the_host_A": 0.12, "guest_Bader_charge_e": -1.25, "change_in_work_function_eV": -0.26, "segregation_energy_eV": -1.25}, "change_in_work_of_separation_eV_per_guest": {"r²SCAN": -0.08, "PBEsol": 0.19}, "at_this_coverage": {"r²SCAN": {"J_m2": -0.02, "percent_of_the_clean_work": -0.5}}}, "notes_on_the_results": {"doubts": ["The clean Cu parts more easily within itself, so this isn't where the joint would break, and its own atoms may also gain by staying on the other face."]}}, "structure": {"about": "The lowest form at the interface, relaxed in r²SCAN, in Å, from the guest outwards. The interface is normal to z.", "cell": [[7.585, 4.379, 0.0], [-2.528, 8.758, 0.0], [0.913, 1.747, 23.986]], "atoms": "Ir 0.00 0.00 0.00; Ta 1.48 0.34 2.05; Cu -1.19 -2.25 -0.18; Cu -2.52 0.16 -0.38; Cu 1.32 2.23 -0.24; Cu -1.16 2.31 -0.55; Cu 1.66 -2.07 -0.24; Cu 0.18 -1.42 -2.27; Ta -1.77 -0.54 2.00; Cu -1.09 0.77 -2.44; Cu 2.80 0.14 -0.25; Cu 1.42 0.77 -2.31; Ta -0.76 2.10 1.95; Ta 0.42 -2.31 2.03; Cu -2.35 -1.39 -2.37; Cu 2.74 -1.37 -2.40; Cu 0.20 2.95 -2.55; Cu -3.66 -2.05 -0.29; Cu 0.33 -4.20 -0.35; Cu -3.56 2.34 -0.40; Ta -0.18 -0.10 4.33; Ta 2.50 2.99 2.01; Cu -1.09 -3.57 -2.38; Cu 0.20 4.39 -0.61; Ta 3.75 -1.38 1.98; Cu -3.63 0.83 -2.47; Cu 1.46 -3.54 -2.50; Cu -2.35 3.05 -2.52; Cu -1.07 -0.67 -4.46; Cu 4.08 -2.23 -0.44; Cu 2.69 2.98 -2.40; Cu 1.43 -0.67 -4.42; Cu 3.98 0.82 -2.37; Ta -2.85 -3.15 2.02; Ta -4.11 1.22 1.96; Cu 0.20 1.51 -4.52; Cu -2.33 -4.40 -0.29; Ta 0.83 2.54 4.28; Ta 2.09 -1.86 4.29; Ta 0.22 4.76 1.90; Cu 2.63 4.41 -0.33; Ta -2.46 1.65 4.24; Ta -1.20 -2.74 4.32; Cu 0.17 -2.84 -4.47; Cu -2.31 1.54 -4.52; Ta -0.62 -4.93 1.96; Ta 3.10 0.78 4.32; Cu 2.70 1.52 -4.44; Ta -3.46 -0.97 4.28; Cu -3.59 -0.66 -4.48; Cu -2.35 -2.85 -4.45; Cu 1.47 5.18 -2.55; Cu -1.05 3.74 -4.55; Cu 2.73 -2.83 -4.53; Cu 3.97 -0.65 -4.48; Cu 1.48 3.72 -4.55; Ta -1.45 4.27 4.22; Cu 0.20 0.07 -6.55; Cu -2.33 -5.75 -2.48; Ta 1.44 0.34 6.64; Cu -4.84 1.55 -4.55; Cu -1.07 -5.01 -4.52; Ta -1.84 -0.55 6.62; Ta 1.84 5.17 4.24; Cu -1.08 -2.11 -6.52; Ta -0.84 2.09 6.57; Cu -2.31 0.09 -6.56; Cu 1.45 -2.11 -6.53; Ta 0.43 -2.28 6.62; Cu -1.03 2.28 -6.59; Cu 2.71 0.08 -6.51; Cu 1.48 2.27 -6.58; Ta -2.21 -5.35 4.28; Ta 2.46 2.97 6.59; Ta 3.72 -1.42 6.60; Cu -3.60 -2.10 -6.53; Cu -3.56 2.28 -6.59; Ta -4.11 1.21 6.56; Cu 0.21 -4.29 -6.56; Ta -2.85 -3.18 6.64; Cu 0.23 4.47 -6.59; Cu 4.01 -2.11 -6.56; Ta 0.18 4.72 6.56; Cu -2.34 -4.30 -6.54; Cu -4.82 0.09 -6.60; Ta -0.57 -4.91 6.57; Cu 0.21 -1.38 -8.59; Cu -1.04 0.84 -8.65; Cu 1.48 0.82 -8.63; Ta -0.22 -0.07 8.94; Cu -2.32 -1.35 -8.59; Cu 2.73 -1.39 -8.57; Cu 0.24 3.01 -8.67; Ta 0.79 2.56 8.88; Ta 2.09 -1.87 8.89; Ta -2.50 1.65 8.84; Cu -1.05 -3.57 -8.57; Cu -3.54 0.84 -8.68; Cu 1.50 -3.57 -8.60; Ta -1.19 -2.75 8.95; Cu -2.28 3.01 -8.66; Ta 3.07 0.76 8.93; Cu 2.77 3.02 -8.66; Ta -3.52 -0.99 8.88; Ta -1.46 4.27 8.85; Cu -3.60 -3.56 -8.56; Cu 1.51 5.19 -8.65; Ta 1.82 5.15 8.86; Cu -2.30 -5.76 -8.61; Ta -2.21 -5.39 8.89; Cu -1.03 -0.61 -10.65; Cu 1.52 -0.66 -10.64; Cu 0.25 1.55 -10.74; Cu 0.25 -2.88 -10.60; Cu -2.31 -2.80 -10.56; Cu -2.28 1.58 -10.82; Cu 2.79 1.58 -10.70; Cu -1.16 1.93 11.06; Cu -3.53 -0.59 -10.78; Cu 2.75 -2.84 -10.65; Cu -2.46 -0.25 11.14; Cu -1.02 3.74 -10.76; Cu -0.07 -0.41 11.45; Cu 1.27 1.73 11.27; Cu 1.50 3.73 -10.76; Cu 2.36 -0.41 11.25; Cu 1.01 -2.64 11.15; Cu -1.44 -2.49 11.46; Cu 0.02 4.13 11.08; Cu -1.04 -5.05 -10.66; Cu -4.84 1.54 -10.74; Cu -3.97 1.76 11.08; Cu 3.74 1.90 11.24; Cu -2.81 3.95 11.07; Cu 2.48 3.94 11.15; Cu -3.59 -5.02 -10.57; Cu 4.84 -0.24 11.30; Cu 1.14 6.32 11.16"}, "run_times": ["relaxations with the learned potential PET-MAD, which propose the guest's sites, 3 runs (108 to 138 atoms): 124 to 258 s each on 16 vCPUs (AMD EPYC, Intel Xeon).", "r²SCAN relaxation, 4 runs (108 to 109 atoms): 110 to 429 s each on 8 vCPUs (AMD EPYC).", "r²SCAN single point, with a search for lower electronic states, in the DFT code, 5 runs (108 to 139 atoms): 45 to 164 s each on one H100.", "r²SCAN single point, with a search for lower electronic states, in the DFT code, 9 runs (108 to 138 atoms): 544 to 5,503 s each on 16 vCPUs (AMD EPYC, Intel Xeon).", "PBEsol stresses of the perfect crystal, for its lattice, in the DFT code (1 atoms): 4 s on 16 vCPUs (AMD EPYC).", "PBEsol single point, with a search for lower electronic states, in the DFT code, 2 runs (108 atoms): 552 to 716 s each on 8 vCPUs (AMD EPYC, AMD EPYC 9755).", "RPBE stresses of the perfect crystal, for its lattice, in the DFT code (1 atoms): 5 s on 16 vCPUs (AMD EPYC).", "RPBE single point, with a search for lower electronic states, in the DFT code, 2 runs (108 atoms): 526 to 786 s each on 8 vCPUs (AMD EPYC, AMD EPYC 9755).", "r²SCAN relaxation, 13 runs (138 to 139 atoms): 300 to 1,211 s each on 16 vCPUs (AMD EPYC, Intel Xeon, Intel Xeon 6975P-C).", "PBEsol single point, with a search for lower electronic states, in the DFT code (138 atoms): 1,081 s on 16 vCPUs (AMD EPYC).", "PBEsol single point, with a search for lower electronic states, in the DFT code, 5 runs (138 to 139 atoms): 33 to 42 s each on one H100.", "RPBE single point, with a search for lower electronic states, in the DFT code (138 atoms): 2,913 s on 16 vCPUs (Intel Xeon).", "RPBE single point, with a search for lower electronic states, in the DFT code, 5 runs (138 to 139 atoms): 30 to 63 s each on one H100.", "r²SCAN relaxation, 2 runs (138 atoms): 18 to 27 s each on one H100.", "r²SCAN single point, with a search for lower electronic states, in the DFT code, in which at least one calculation stopped for want of memory, 3 runs: 179 to 258 s each on 16 vCPUs (AMD EPYC, Intel Xeon, Intel Xeon 6975P-C)."]}